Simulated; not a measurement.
{"formula": "AgMgInSe3", "space_group": "Cm", "property": "Seebeck coefficient against doping and temperature", "of": {"carriers": "holes"}, "method": {"name": "Boltzmann equation at a constant relaxation time, on HSE06's bands with spin–orbit coupling, as our own script fitted them to its levels and r²SCAN's", "program": "The DFT code and BoltzTraP2 26.3.1", "known_error": "In our tests on 16 doped crystals with gaps under 1 eV in r²SCAN, it missed 66 measured coefficients by 20 μV/K in the median, and nine in ten by under 70."}, "notes": ["BoltzTraP2 interpolated the bands from 494 k-points that symmetry leaves distinct, and misses further points near the edges by about 1 meV.", "Each mass is that of one parabolic band with as many holes and the same conductivity or Seebeck coefficient.", "While one sign of carrier conducts, the coefficient depends on how the relaxation time changes with energy, and not on its length. The second set of values has scattering in proportion to the density of states, which in doped crystals missed measurements by more, nearly always falling short, and sometimes had the wrong sign.", "The highest power factor is sought among the dopings of 10¹⁷ to 10²¹ per cm³ that give the coefficient the carriers' own sign, and leave the Fermi level within 0.5 eV of the gap.", "Doping only moves the Fermi level in the static crystal's bands, which is crude at 10²¹ per cm³. Phonon drag and polarons are left out, and whether the crystal can be so doped or so heated isn't calculated.", "The remaining notes are on the crystal's structure and ground state.", "r²SCAN+rVV10 puts Cu's and Ag's filled d levels too high, so such a compound's gap is typically 0.6 to 1.1 eV too narrow, and can close."], "caution": "Some of these results are doubtful; see the notes after them.", "structure": {"cell": {"a": 14.105, "b": 4.231, "c": 6.042, "beta": 115.62}, "sites": [["Ag", "2a", 0, 0, 0], ["Mg", "2a", 0.3367, 0, 0.3397], ["In", "2a", 0.6652, 0, 0.652], ["Se", "2a", 0.1716, 0, 0.9194], ["Se", "2a", 0.4973, 0, 0.2547], ["Se", "2a", 0.8312, 0, 0.5721]], "relaxed_in": "r²SCAN+rVV10", "starting_structure": "a calculated one, made by putting other elements into a structure from the Materials Project or the Crystallography Open Database and relaxing it with the learned potential PET-OMat"}, "values": {"net_doping_per_cm3": [1e+18, 1e+19, 1e+20, 1e+21], "seebeck_coefficient_microvolt_per_K": {"300 K": [580, 382, 185, 37], "600 K": [644, 445, 248, 72], "900 K": [677, 483, 285, 99]}, "seebeck_coefficient_with_scattering_by_density_of_states_microvolt_per_K": {"300 K": [556, 359, 168, 13], "600 K": [620, 422, 225, 51], "900 K": [529, 458, 262, 83]}, "seebeck_coefficient_by_axis_microvolt_per_K": {"best conducting": {"300 K": [580, 382, 186, 39], "600 K": [645, 447, 250, 75], "900 K": [682, 486, 288, 102]}, "second": {"300 K": [579, 381, 183, 14], "600 K": [630, 432, 233, 32], "900 K": [643, 458, 259, 57]}, "third": {"300 K": [566, 368, 179, 24], "600 K": [636, 438, 241, 61], "900 K": [555, 496, 303, 164]}}, "conductivity_over_relaxation_time_1e18_per_ohm_m_s": {"300 K": [0.039, 0.39, 3.8, 30], "600 K": [0.035, 0.35, 3.5, 28], "900 K": [0.032, 0.32, 3.1, 26]}, "conductivity_over_relaxation_time_by_axis_1e18_per_ohm_m_s": {"best conducting": {"300 K": [0.1, 1.0, 10, 80], "600 K": [0.094, 0.94, 9.2, 76], "900 K": [0.086, 0.85, 8.4, 72]}, "second": {"300 K": [0.013, 0.13, 1.3, 8.5], "600 K": [0.012, 0.11, 1.1, 7.1], "900 K": [0.0096, 0.095, 0.92, 6.0]}, "third": {"300 K": [0.0011, 0.011, 0.1, 0.75], "600 K": [0.00092, 0.0092, 0.089, 0.65], "900 K": [0.0009, 0.0083, 0.081, 0.68]}}, "undoped_seebeck_coefficient_microvolt_per_K": {"900 K": -422}, "undoped_seebeck_coefficient_with_scattering_by_density_of_states_microvolt_per_K": {"900 K": -652}, "undoped_seebeck_coefficient_by_axis_microvolt_per_K": {"best conducting": {"900 K": -159}, "second": {"900 K": -631}, "third": {"900 K": -699}}, "undoped_conductivity_over_relaxation_time_1e18_per_ohm_m_s": {"900 K": 0.0042}, "undoped_conductivity_over_relaxation_time_by_axis_1e18_per_ohm_m_s": {"best conducting": {"900 K": 0.0061}, "second": {"900 K": 0.0036}, "third": {"900 K": 0.003}}, "undoped_carriers_of_each_sign_per_cm3": {"900 K": 2.3e+16}, "fermi_level_below_the_valence_band_top_eV": {"300 K": [-0.11, -0.05, 0.02, 0.19], "600 K": [-0.28, -0.16, -0.03, 0.18], "900 K": [-0.46, -0.28, -0.09, 0.17]}, "conductivity_mass_in_electron_masses": {"300 K": [0.73, 0.73, 0.74, 0.95], "600 K": [0.8, 0.8, 0.81, 1.0], "900 K": [0.88, 0.88, 0.9, 1.1]}, "seebeck_mass_in_electron_masses": {"300 K": [2.0, 1.9, 1.8, 1.2], "600 K": [1.6, 1.6, 1.5, 1.2], "900 K": [1.4, 1.4, 1.4, 1.2]}, "highest_power_factor_over_relaxation_time_1e10_W_per_m_K2_s": {"300 K": 13, "600 K": 25, "900 K": 34}, "doping_at_that_power_factor_per_cm3": {"300 K": 1e+20, "600 K": 3e+20, "900 K": 4e+20}, "seebeck_coefficient_at_that_power_factor_microvolt_per_K": {"300 K": 170, "600 K": 171, "900 K": 176}, "gap_of_these_bands_eV": 1.21}, "ground_state": {"method": "r²SCAN+rVV10", "program": "dft", "energy_above_hull_meV_per_atom": 26, "magnetic_order": "none"}, "notes_on_the_results": {"notes": ["The bands are r²SCAN's, corrected by a fit to HSE06's own levels at 44 k-points. Near the edges the fit misses a point that is left out of it by about 1 meV, on average.", "The bands have a gap of 1.21 eV, against a gap of 0.69 eV in r²SCAN with spin–orbit coupling.", "Within 0.3 eV of their top, the valence bands have maxima at the zone-boundary point k = (1, 0, 0) (one valley). Here k is in the reciprocal axes of the conventional cell. Valleys with a barrier of under 15 meV between them count as one.", "At 900 K and light doping, the undoped crystal's own electrons and holes shrink the second set's values, which then hang on the gap.", "The undoped values hang on the gap, and the coefficient above all on the assumption that electrons and holes have the same relaxation time. At 900 K they hold only for a perfect crystal, since a real one's defects can outnumber so few carriers. At 300 and 600 K the gap is too wide for the sums to give them.", "The values without an axis are for grains of all orientations side by side. In so low a symmetry the axes are the conductivity's principal ones, which are found anew at each doping and temperature. It can conduct under 5% as well along the third as it does at best, so the coefficient there is of little use, and a few carriers of the other sign can set it."]}, "run_times": {"this_property": ["r²SCAN single point, 2 runs (6 atoms): 5 s (60 k-points) and 15 s (243 k-points) on 4 vCPUs.", "r²SCAN single point with band energies (6 atoms, 135 k-points, bands at 205 k-points): 7 s on 16 vCPUs (AMD EPYC).", "r²SCAN single point with band energies (6 atoms, 135 k-points, bands at 10 k-points): 6 s on 4 vCPUs (AMD EPYC 9R45).", "r²SCAN+SOC single point with band energies, 8 runs (6 atoms, 135 k-points): from 11 s (bands at 24 k-points) to 34 s (bands at 124 k-points) on 16 vCPUs (AMD EPYC), summing to 2.8 min.", "Gaussian-process model of a hybrid's correction to the bands, 3 runs: 2 to 3 s each on 4 vCPUs (Intel Xeon), summing to 8 s.", "HSE06+SOC single point with band energies, 2 runs (6 atoms, 36 k-points, light settings): 85 s (bands at 13 k-points) and 1.8 min (bands at 18 k-points) on 16 vCPUs (AMD EPYC).", "BoltzTraP2, band interpolation and Boltzmann transport (6 atoms, 8 bands, 494 irreducible k-points): 34 s on 4 vCPUs (Intel Xeon).", "BoltzTraP2, band interpolation and search for valleys (6 atoms, 8 bands, 494 irreducible k-points): 28 s on 4 vCPUs (Intel Xeon).", "Together these used 1.7 vCPU-hours."]}}